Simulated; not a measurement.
{"formula": "AgGeBO4", "space_group": "I-4", "property": "Seebeck coefficient against doping and temperature", "of": {"carriers": "holes"}, "method": {"name": "Boltzmann equation at a constant relaxation time, on r²SCAN's bands with spin–orbit coupling", "program": "The DFT code and BoltzTraP2 26.3.1", "known_error": "In our only tests with gaps over 1 eV in r²SCAN, on three oxides and TiCoSb, whose gaps reach 2.2 eV, it fell short of all 14 measured coefficients, typically by a third."}, "notes": ["BoltzTraP2 interpolated the bands from 191 k-points that symmetry leaves distinct, and misses further points near the edges by about 1 meV.", "Each mass is that of one parabolic band with as many holes and the same conductivity or Seebeck coefficient.", "The values without an axis are for grains of all orientations side by side.", "While one sign of carrier conducts, the coefficient depends on how the relaxation time changes with energy, and not on its length. The second set of values has scattering in proportion to the density of states, which in doped crystals missed measurements by more, nearly always falling short, and sometimes had the wrong sign.", "Doping only moves the Fermi level in the static crystal's bands, which is crude at 10²¹ per cm³. Phonon drag and polarons are left out, and whether the crystal can be so doped or so heated isn't calculated.", "The remaining notes are on the crystal's structure and ground state.", "r²SCAN puts Cu's and Ag's filled d levels too high, so such a compound's gap is typically 0.8 to 1.5 eV too narrow, and can close."], "caution": "Some of these results are doubtful; see the notes after them.", "structure": {"cell": {"a": 4.872, "c": 7.034}, "sites": [["Ag", "2a", 0, 0, 0], ["Ge", "2b", 0, 0, 0.5], ["B", "2c", 0, 0.5, 0.25], ["O", "8g", 0.1214, 0.2767, 0.3646]], "relaxed_in": "r²SCAN", "starting_structure": "a calculated one from the Open Quantum Materials Database"}, "values": {"net_doping_per_cm3": [1e+18, 1e+19, 1e+20, 1e+21], "seebeck_coefficient_microvolt_per_K": {"300 K": [768, 570, 373, 188], "600 K": [834, 636, 438, 240], "900 K": [854, 656, 457, 257]}, "seebeck_coefficient_with_scattering_by_density_of_states_microvolt_per_K": {"300 K": [686, 488, 293, 121], "600 K": [790, 592, 394, 203], "900 K": [836, 638, 439, 243]}, "seebeck_coefficient_by_axis_microvolt_per_K": {"a": {"300 K": [764, 566, 369, 184], "600 K": [830, 632, 433, 235], "900 K": [850, 651, 453, 253]}, "c": {"300 K": [789, 591, 394, 206], "600 K": [856, 657, 459, 261], "900 K": [874, 675, 477, 277]}}, "conductivity_over_relaxation_time_1e18_per_ohm_m_s": {"300 K": [0.0071, 0.07, 0.7, 6.5], "600 K": [0.005, 0.05, 0.5, 4.7], "900 K": [0.0038, 0.038, 0.38, 3.6]}, "conductivity_over_relaxation_time_by_axis_1e18_per_ohm_m_s": {"a": {"300 K": [0.0091, 0.09, 0.9, 8.3], "600 K": [0.0062, 0.062, 0.62, 5.9], "900 K": [0.0046, 0.046, 0.46, 4.4]}, "c": {"300 K": [0.003, 0.03, 0.3, 3.0], "600 K": [0.0026, 0.026, 0.26, 2.5], "900 K": [0.0021, 0.021, 0.21, 2.1]}}, "fermi_level_below_the_valence_band_top_eV": {"300 K": [-0.16, -0.1, -0.04, 0.03], "600 K": [-0.39, -0.27, -0.15, -0.03], "900 K": [-0.64, -0.46, -0.28, -0.1]}, "conductivity_mass_in_electron_masses": {"300 K": [4.0, 4.0, 4.0, 4.3], "600 K": [5.6, 5.6, 5.7, 5.9], "900 K": [7.4, 7.5, 7.5, 7.8]}, "seebeck_mass_in_electron_masses": {"300 K": [8.4, 8.4, 8.4, 8.6], "600 K": [7.0, 7.0, 7.0, 6.7], "900 K": [5.4, 5.4, 5.4, 5.2]}, "highest_power_factor_over_relaxation_time_1e10_W_per_m_K2_s": {"300 K": 23, "600 K": 27, "900 K": 24}, "doping_at_that_power_factor_per_cm3": {"300 K": 1e+21, "600 K": 1e+21, "900 K": 1e+21}, "seebeck_coefficient_at_that_power_factor_microvolt_per_K": {"300 K": 188, "600 K": 240, "900 K": 257}, "gap_of_these_bands_eV": 2.2}, "ground_state": {"method": "r²SCAN", "program": "dft", "energy_above_hull_meV_per_atom": 47, "magnetic_order": "none"}, "notes_on_the_results": {"notes": ["The bands have a gap of 2.20 eV, against a gap of 2.27 eV without spin–orbit coupling.", "Within 0.3 eV of their top, the valence bands have maxima at a point near k = (0.15, 0.64, 0.01) (4 valleys, in one spin–orbit branch) and at the zone-boundary point k = (0.5, 0, 0.5) (4 valleys, in one spin–orbit branch, 0.05 eV lower). Here k is in the reciprocal axes of the conventional cell. Valleys with a barrier of under 15 meV between them count as one. Where the coupling parts the spins, a valley that is named for a point may lie beside it.", "The highest power factor is sought among the dopings of 10¹⁷ to 10²¹ per cm³ that give the coefficient the carriers' own sign, and leave the Fermi level within 0.5 eV of the gap. At 300, 600 and 900 K it is still rising at one of those limits."]}, "run_times": {"this_property": ["r²SCAN+SOC single point with band energies, 2 runs (7 atoms, 5×5×5 k-mesh): 13 s (bands at 67 k-points) and 24 s (bands at 143 k-points) on 16 vCPUs (Intel Xeon).", "r²SCAN+SOC single point with band energies (7 atoms, 5×5×5 k-mesh, bands at 21 k-points): 23 s on 4 vCPUs (Intel Xeon).", "BoltzTraP2, band interpolation and Boltzmann transport (7 atoms, 10 bands, 191 irreducible k-points): 12 s on 4 vCPUs (AMD EPYC).", "BoltzTraP2, band interpolation and search for valleys (7 atoms, 10 bands, 191 irreducible k-points): 4 s on 4 vCPUs (AMD EPYC).", "Together these used 12 vCPU-minutes."]}}